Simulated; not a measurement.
{"formula": "Ca2Ni3PtSn4", "space_group": "P-4m2", "property": "Bader charges", "method": {"name": "r²SCAN, with Bader's analysis of the density", "program": "our DFT code", "known_error": "In our tests on over 100 crystals, our DFT code's and VASP's mean charges of an element differed by 0.01 e in the median, and by about 0.3 e at most, in perchlorates, where our DFT code's match a calculation with all the electrons."}, "notes": ["Sites are numbered by element in the order of the structure's list, and are given only where an element's atoms differ by 0.05 e or more.", "A Bader charge is not an oxidation state: in a salt it's usually smaller, and in an alloy it also counts how the atoms share the space.", "Our own script averages the atoms' charges, and gives any maximum of the density on a bond between two like atoms of a non-metal or metalloid to those atoms.", "Electrons between the atoms, as in an electride, count as an atom's unless the density has a maximum there.", "The values leave out spin–orbit coupling."], "structure": {"cell": {"a": 4.405, "c": 10.44}, "sites": [["Ca", "2g", 0, 0.5, 0.2458], ["Ni", "1a", 0, 0, 0], ["Ni", "2g", 0, 0.5, 0.6264], ["Pt", "1b", 0.5, 0.5, 0], ["Sn", "1c", 0.5, 0.5, 0.5], ["Sn", "1d", 0, 0, 0.5], ["Sn", "2g", 0, 0.5, 0.8648]], "relaxed_in": "r²SCAN", "starting_structure": "a calculated one from the Alexandria database"}, "values": {"mean_charges_e": {"Ca": 1.43, "Ni": -0.57, "Pt": -1.24, "Sn": 0.02}, "charges_of_unlike_sites_e": {"Ni1": -0.3, "Ni2": -0.7, "Sn1": -0.04, "Sn2": -0.03, "Sn3": 0.08}, "mean_basin_volumes_Å3": {"Ca": 14.4, "Ni": 17.8, "Pt": 25.7, "Sn": 23.7}}, "ground_state": {"method": "r²SCAN", "program": "our DFT code", "energy_above_hull_meV_per_atom": 69, "magnetic_order": "none"}, "run_times": {"this_property": ["Our DFT code, r²SCAN single point with Bader charges (10 atoms, 432 k-points): 51 s on 4 vCPUs (AMD EPYC)."]}}